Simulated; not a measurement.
{"material": "amorphous Nb₀.₇Y₀.₃O₂.₂ on InGaAs₂", "family": "amorphous insulators on silicon, germanium and other cubic channels", "design": {"channel": "InGaAs2", "host": "Nb", "guest": "Y", "share": 0.3, "nitrogen": 0}, "what": "one cell of amorphous Nb₀.₇Y₀.₃O₂.₂", "formula": "Nb21Y9O66", "method": "Quenched from the melt with the learned potential PET-MAD, which also gave the vibrations, and relaxed with its cell in r²SCAN (our DFT code). The gap with vibrations is from one snapshot, so its difference from the gap at rest is noisy. A gap is at Γ. It passes over one filled level for every 20 anions, and up to as many empty ones that are spread over fewer than ten atoms. The number of empty levels that are passed over is 2 in r²SCAN, 2 in HSE06, and in dielectric-dependent PBE0 2 at rest and 1 in the snapshot. So those four gaps may not all end on the same level. With 1 empty level passed over in each, and the same filled ones, the gaps would be 3.93, 5.00, 5.85 and 5.54 eV. Our DFT code is version 0.2.0, and VASP is version 6.6.1, in our patched build r10. PET-MAD gives forces in two ways, as the gradient of its energy and by a quicker direct prediction, which needn't agree with it. This cell was quenched with the gradient, and the glasses in the method's own check against measurements with the direct forces. The optical permittivity is from r²SCAN in VASP.", "check_against_measurements": {"summary": "This method failed its check, against internal photoemission from one group on 12 channels and photoemission from seven groups on silicon. Between channels, a change in the insulator's conduction edge over the channel's valence edge was 0.68 eV off (root mean square), where 0.5 was allowed and predicting no change gives 0.70. A change of insulator was 0.69 eV off for electrons, against 0.64, and 0.87 for holes, against 0.92. Without silica, both were about twice as far off as predicting no change. Against internal photoemission, the conduction edges of insulators other than silica lay 0.5 eV too low on silicon, on average, and 0.5 eV too high on germanium. Barriers for holes were 0.7 eV too high on average, and Al₂O₃'s and HfO₂'s on silicon 0.9 to 2.3 eV too high. Nine of the alloy channels weren't compared, SiGe among them. The channel's gap, which the barrier for electrons subtracts, is unchecked, as are the density, the permittivity and the bonds.", "properties": {}}, "caveats": ["By our own rule, a cell is partly crystallised if its cations' strongest Bragg peak is over half a perfect crystal's. Glassy ones have 0.15 to 0.4 of it, and some lie between.", "The hybrid's gaps of these glasses can miss those of real films by about 2 eV either way. Silica's is 9.9 eV against a measured 8.9 (Afanas'ev and Stesmans, 2000)."], "quench_ps": 14.4, "partly_crystallised": false, "density_g_cm3": 4.334, "optical_permittivity_zz": 3.869, "gap_ev": {"r2scan": 3.963, "hse06": 5.033, "dielectric_dependent_pbe0": 5.882, "dielectric_dependent_pbe0_with_vibrations": 5.543}, "cations": {"Nb": {"anions_around": 5.524, "median_bond_angstrom": 1.95}, "Y": {"anions_around": 7.0, "median_bond_angstrom": 2.32}}, "largest_force_left_ev_angstrom": 0.041, "structure_from_learned_potential": {"lattice_angstrom": [[11.374, 0.0, 0.0], [0.0, 11.374, 0.0], [0.0, 0.0, 11.374]], "sites_fractional": [["Nb", 0.5337, 0.4982, 0.2251], ["O", 0.3744, 0.5555, 0.2661], ["O", 0.965, 0.1853, 0.3897], ["O", 0.1917, 0.2551, 0.4308], ["Nb", 0.8471, 0.2705, 0.499], ["Y", 0.7408, 0.6394, 0.0751], ["Y", 0.554, 0.1701, 0.3482], ["Nb", 0.9279, 0.1273, 0.7292], ["O", 0.1131, 0.8091, 0.9581], ["O", 0.5526, 0.0033, 0.4807], ["O", 0.8932, 0.2129, 0.86], ["Nb", 0.5738, 0.3912, 0.5888], ["O", 0.5213, 0.2621, 0.5135], ["O", 0.7153, 0.8167, 0.5933], ["O", 0.7772, 0.1768, 0.6261], ["Y", 0.5606, 0.4415, 0.9159], ["Nb", 0.1379, 0.2279, 0.0474], ["O", 0.7403, 0.3962, 0.5388], ["Nb", 0.3954, 0.9636, 0.745], ["O", 0.0508, 0.336, 0.969], ["O", 0.8458, 0.6847, 0.2347], ["O", 0.5491, 0.6634, 0.1455], ["O", 0.6762, 0.6239, 0.8842], ["O", 0.6279, 0.6156, 0.6387], ["O", 0.5315, 0.24, 0.0029], ["Nb", 0.948, 0.8092, 0.195], ["O", 0.659, 0.0933, 0.1985], ["O", 0.7168, 0.8696, 0.8216], ["Y", 0.6746, 0.0014, 0.6517], ["Nb", 0.7222, 0.7138, 0.7536], ["Nb", 0.1235, 0.68, 0.6905], ["O", 0.4926, 0.8989, 0.2421], ["O", 0.4773, 0.9558, 0.0113], ["O", 0.8765, 0.6953, 0.7308], ["Nb", 0.1043, 0.9449, 0.8814], ["Nb", 0.8641, 0.3492, 0.9743], ["O", 0.4827, 0.735, 0.4992], ["Nb", 0.4861, 0.8722, 0.4109], ["O", 0.7375, 0.3836, 0.8877], ["O", 0.5265, 0.0535, 0.7648], ["Nb", 0.7935, 0.9115, 0.9747], ["O", 0.2363, 0.2931, 0.1906], ["O", 0.2935, 0.2403, 0.9844], ["O", 0.0431, 0.6556, 0.5526], ["O", 0.816, 0.2695, 0.1029], ["O", 0.2053, 0.5442, 0.0625], ["Y", 0.1553, 0.113, 0.56], ["O", 0.1098, 0.0742, 0.9983], ["O", 0.8935, 0.5099, 0.0226], ["O", 0.0999, 0.5736, 0.8053], ["O", 0.0875, 0.0746, 0.7408], ["O", 0.7127, 0.057, 0.975], ["Y", 0.855, 0.1347, 0.2299], ["O", 0.6527, 0.4701, 0.1155], ["Y", 0.0451, 0.6207, 0.9826], ["Nb", 0.5693, 0.0911, 0.0598], ["O", 0.8902, 0.7658, 0.0219], ["O", 0.4334, 0.4397, 0.0715], ["O", 0.2749, 0.9595, 0.8568], ["O", 0.2798, 0.6799, 0.6411], ["O", 0.3299, 0.75, 0.1296], ["O", 0.6649, 0.8276, 0.0517], ["O", 0.6466, 0.8028, 0.3672], ["O", 0.0922, 0.9458, 0.4964], ["O", 0.4667, 0.8141, 0.7173], ["Nb", 0.2345, 0.6104, 0.2023], ["O", 0.1847, 0.7019, 0.3569], ["Nb", 0.4401, 0.6408, 0.6667], ["Nb", 0.1573, 0.8643, 0.3661], ["Nb", 0.481, 0.8125, 0.108], ["O", 0.3201, 0.0297, 0.6197], ["Nb", 0.0849, 0.3144, 0.3293], ["O", 0.9564, 0.4006, 0.4171], ["O", 0.4394, 0.136, 0.1824], ["O", 0.9722, 0.8068, 0.3682], ["Y", 0.9208, 0.8217, 0.5679], ["O", 0.4467, 0.5026, 0.5701], ["O", 0.1258, 0.4789, 0.2875], ["Y", 0.9877, 0.5958, 0.372], ["O", 0.4461, 0.5758, 0.8091], ["O", 0.0798, 0.8335, 0.726], ["O", 0.0342, 0.2251, 0.1882], ["O", 0.496, 0.3391, 0.2653], ["O", 0.1018, 0.919, 0.2264], ["O", 0.7446, 0.2051, 0.3848], ["Nb", 0.669, 0.6776, 0.4676], ["O", 0.3207, 0.9081, 0.3937], ["O", 0.8258, 0.6509, 0.4751], ["Nb", 0.388, 0.2866, 0.1175], ["O", 0.9308, 0.9687, 0.8865], ["O", 0.9899, 0.2303, 0.6103], ["O", 0.5567, 0.3571, 0.7403], ["O", 0.066, 0.689, 0.1695], ["O", 0.8695, 0.9834, 0.66], ["O", 0.6138, 0.5503, 0.3661], ["O", 0.8698, 0.9543, 0.1443]]}, "structure_after_r2scan": {"lattice_angstrom": [[11.36, 0.079, 0.216], [0.079, 10.915, 0.254], [0.216, 0.254, 11.774]], "sites_fractional": [["Nb", 0.5474, 0.5117, 0.2685], ["O", 0.3695, 0.5627, 0.2639], ["O", 0.9903, 0.1728, 0.3828], ["O", 0.21, 0.2433, 0.4318], ["Nb", 0.8742, 0.2572, 0.4969], ["Y", 0.7445, 0.5951, 0.067], ["Y", 0.5836, 0.1901, 0.3436], ["Nb", 0.9269, 0.116, 0.7324], ["O", 0.1235, 0.8131, 0.9228], ["O", 0.5161, 0.0373, 0.4556], ["O", 0.9001, 0.2456, 0.8334], ["Nb", 0.608, 0.4135, 0.5737], ["O", 0.577, 0.2612, 0.5243], ["O", 0.6767, 0.8467, 0.595], ["O", 0.7932, 0.2091, 0.6409], ["Y", 0.5508, 0.4295, 0.9001], ["Nb", 0.1606, 0.2414, 0.0549], ["O", 0.7735, 0.4086, 0.4965], ["Nb", 0.4051, 0.938, 0.7324], ["O", 0.0724, 0.3373, 0.9646], ["O", 0.846, 0.6543, 0.2197], ["O", 0.5718, 0.6612, 0.1767], ["O", 0.6383, 0.6223, 0.8882], ["O", 0.5996, 0.621, 0.6343], ["O", 0.541, 0.2455, 0.0026], ["Nb", 0.942, 0.7891, 0.183], ["O", 0.6905, 0.1111, 0.2027], ["O", 0.7193, 0.8668, 0.8295], ["Y", 0.6667, 0.0626, 0.5973], ["Nb", 0.6739, 0.7207, 0.7586], ["Nb", 0.0967, 0.6486, 0.6732], ["O", 0.4219, 0.8745, 0.2637], ["O", 0.4978, 0.9699, 0.0481], ["O", 0.8199, 0.6781, 0.7147], ["Nb", 0.1157, 0.9712, 0.8838], ["Nb", 0.8811, 0.3443, 0.9675], ["O", 0.4461, 0.7643, 0.5105], ["Nb", 0.422, 0.9075, 0.4214], ["O", 0.7298, 0.4114, 0.96], ["O", 0.5254, 0.0451, 0.7272], ["Nb", 0.7907, 0.8927, 0.9698], ["O", 0.2502, 0.3078, 0.2011], ["O", 0.3168, 0.2743, 0.0021], ["O", 0.0096, 0.6261, 0.5452], ["O", 0.8637, 0.234, 0.0825], ["O", 0.2147, 0.537, 0.0703], ["Y", 0.1628, 0.0788, 0.5442], ["O", 0.1362, 0.0796, 0.0056], ["O", 0.9194, 0.5006, 0.0276], ["O", 0.0712, 0.5505, 0.8001], ["O", 0.0972, 0.0596, 0.7321], ["O", 0.7231, 0.0572, 0.973], ["Y", 0.8928, 0.1067, 0.2279], ["O", 0.6893, 0.4544, 0.2143], ["Y", 0.0687, 0.6172, 0.973], ["Nb", 0.5977, 0.1018, 0.0716], ["O", 0.8938, 0.7499, 0.0078], ["O", 0.4852, 0.4519, 0.0874], ["O", 0.2881, 0.9768, 0.8379], ["O", 0.2611, 0.6656, 0.6408], ["O", 0.3574, 0.7438, 0.0818], ["O", 0.6675, 0.812, 0.0475], ["O", 0.6054, 0.8437, 0.3689], ["O", 0.0524, 0.926, 0.4933], ["O", 0.4726, 0.7774, 0.7458], ["Nb", 0.2254, 0.6026, 0.2095], ["O", 0.211, 0.7409, 0.3247], ["Nb", 0.4172, 0.6124, 0.6687], ["Nb", 0.123, 0.88, 0.3513], ["Nb", 0.4849, 0.8098, 0.1283], ["O", 0.3305, 0.9656, 0.5959], ["Nb", 0.1099, 0.3069, 0.3301], ["O", 0.9868, 0.3831, 0.4313], ["O", 0.4674, 0.1526, 0.1954], ["O", 0.975, 0.7718, 0.346], ["Y", 0.8961, 0.8141, 0.5767], ["O", 0.4422, 0.476, 0.5789], ["O", 0.1164, 0.4938, 0.2929], ["Y", 0.9216, 0.5686, 0.3896], ["O", 0.41, 0.5332, 0.8042], ["O", 0.04, 0.7982, 0.7043], ["O", 0.0553, 0.2312, 0.1907], ["O", 0.477, 0.3521, 0.2938], ["O", 0.05, 0.958, 0.2298], ["O", 0.7688, 0.1509, 0.4211], ["Nb", 0.6335, 0.7287, 0.4788], ["O", 0.2598, 0.9763, 0.3929], ["O", 0.7918, 0.6899, 0.4666], ["Nb", 0.4099, 0.3067, 0.135], ["O", 0.9412, 0.9915, 0.876], ["O", 0.0048, 0.2007, 0.5978], ["O", 0.619, 0.3846, 0.7235], ["O", 0.0858, 0.7174, 0.1411], ["O", 0.8492, 0.9915, 0.6579], ["O", 0.5906, 0.5613, 0.4164], ["O", 0.8583, 0.935, 0.1307]]}, "run_times": ["r²SCAN and HSE06 on the channel's crystal in our DFT code (8 atoms): 279 s on 16 vCPUs (AMD EPYC).", "melt and quench of the insulator on the channel with PET-MAD, 10 runs (228 atoms): 1,077 to 1,398 s each on 16 vCPUs (AMD EPYC).", "r²SCAN relaxation of the stack in our DFT code, 10 runs (228 atoms): 304 to 681 s each on 16 vCPUs (AMD EPYC, Intel Xeon).", "melt, quench and vibrations of the glass with PET-MAD, on its energy's gradient, 6 runs (96 atoms): 3,124 to 3,874 s each on 4 vCPUs (AMD EPYC).", "r²SCAN relaxation of the glass in our DFT code, 6 runs (96 atoms): 158 to 587 s each on 16 vCPUs (AMD EPYC).", "levels of the glass in our DFT code, once with HSE06 and twice with dielectric-dependent PBE0, 6 runs (96 atoms): 201 to 412 s each on 16 vCPUs (AMD EPYC, Intel Xeon)."]}